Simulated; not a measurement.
{"series": "B in place of Ga at the dislocations of GaN", "what_changes": "the dislocation", "about": "These values are gathered from the members' own records, and the series may have further members that aren't given here. A pair of members is compared in the methods that have both. The methods disagree on it if two put it in opposite orders, each by more than any stated margin, and it's otherwise too close to tell if one is within that margin. Signs are counted likewise. A percentage is null where the mean size is within the margin. Agreement between methods doesn't show that they're right.", "quantities": [{"quantity": "the binding energy at the best place found, with the Fermi level at mid-gap unless a note says otherwise, in eV (positive for attraction)", "methods_and_checks": ["Plane-wave PAW DFT, on periodic arrays of dislocations 1 to 4 nm apart. r²SCAN relaxed the structures, and the other methods are single points. This kind of calculation missed its small check against measurements. In Si, r²SCAN binds neutral O 44% and neutral B 90% more strongly than measured, and neutral Au 53% more weakly, though measurements average over sites. A weaker check of sites, mostly against images of nitride alloys, passed with 9 of 10: in eight cases in GaN, AlN and diamond (four from one experiment) r²SCAN puts the solute on the observed side of the core, as its size alone would, and in GaN it picks the dislocation that gathers more Al, but not the one that gathers more Mg. Binding energies in other hosts, and the charge levels, are unchecked."], "members": [{"member": "perfect basal screw dislocation (shuffle set)", "note": "Its record lists doubts.", "r²SCAN": 1.44, "HSE06": 1.49, "dielectric-dependent r²SCAN hybrid": 1.85}, {"member": "threading edge (a-type) dislocation (5/7 ring)", "note": "Its Fermi level is 51% of the way up the gap.", "r²SCAN": 2.74, "HSE06": 2.78, "dielectric-dependent r²SCAN hybrid": 3.04}, {"member": "threading edge (a-type) dislocation (8 ring)", "r²SCAN": 3.69, "HSE06": 3.82, "dielectric-dependent r²SCAN hybrid": 3.99}, {"member": "threading screw (c-type) dislocation", "note": "Its charge is +2 at the core and 0 in the perfect crystal. Its record lists doubts.", "r²SCAN": 2.17, "HSE06": 2.58, "dielectric-dependent r²SCAN hybrid": 2.66}, {"member": "threading mixed (a+c) dislocation", "note": "Its record lists doubts.", "r²SCAN": 2.53, "HSE06": 2.61, "dielectric-dependent r²SCAN hybrid": 2.77}], "agreement": {"margin": 0.03, "all methods": {"on_each_member's_sign": {"agree": 5, "disagree": 0}, "on_each_pair's_order": {"agree": 9, "disagree": 0, "too_close_to_tell": 1}}, "HSE06 against r²SCAN": {"on_each_member's_sign": {"agree": 5, "disagree": 0}, "on_each_pair's_order": {"agree": 9, "disagree": 0, "too_close_to_tell": 1}, "mean_difference": 0.142, "mean_absolute_difference_as_percent_of_the_mean_size": 5.6, "mean_absolute_difference_in_changes_between_members_as_percent_of_their_mean_size": 16.2}, "dielectric-dependent r²SCAN hybrid against r²SCAN": {"on_each_member's_sign": {"agree": 5, "disagree": 0}, "on_each_pair's_order": {"agree": 10, "disagree": 0}, "mean_difference": 0.348, "mean_absolute_difference_as_percent_of_the_mean_size": 13.8, "mean_absolute_difference_in_changes_between_members_as_percent_of_their_mean_size": 12.0}}}]}